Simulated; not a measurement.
{"series": "Conductors on both sides of 4 atomic planes of Nb(110)", "what_changes": "the conductor, and with it the match of the lattices", "about": "These values are gathered from the members' own records, and the series may have further members that aren't given here. A pair of members is compared in the methods that have both. The methods disagree on it if two put it in opposite orders, each by more than any stated margin, and it's otherwise too close to tell if one is within that margin. Signs are counted likewise. A percentage is null where the mean size is within the margin. Agreement between methods doesn't show that they're right.", "quantities": [{"quantity": "the specific resistance at 300 K, in fΩ m²", "methods_and_checks": ["Landauer transmission at zero bias between perfect leads, by plane-wave DFT, with every method on one structure. The value is 1/G − (1/G₁ + 1/G₂)/2, where G₁ and G₂ are the ballistic conductances of the two leads alone. This method missed its lab check. On sharp joins of 27 pairs of elemental metals, the main method differed from the resistances measured in cold, mostly sputtered multilayers by a factor of 1.8 on average, with 16 too high, and several off by over threefold. A magnet counted by a quarter of the sum of its two spins' resistances. Without the 4 pairs that mix most in those samples the mean factor was 1.6. Where two pairs' measurements differ by over 75%, it ordered them rightly 83% of the time. Through a layer of h-BN it was many orders of magnitude under the one measurement, whose transferred sheet may not have been in clean contact. We found no usable measurement for a conducting liner, a residue or a compound's join."], "members": [{"member": "Cu(111)", "note": "14:10:14 cells of Cu:Nb:Cu, with their closest rows 9° apart and strains of up to 2.1%. Other forms, in r²SCAN: 1.12 (0.00 J/m² higher).", "r²SCAN": 1.07, "PBEsol": 1.0, "LAK": 1.16}, {"member": "Ir(111)", "note": "6:5:6 cells of Ir:Nb:Ir, with their closest rows 19° apart and strains of up to 0.8%.", "r²SCAN": 1.48, "PBEsol": 1.41, "LAK": 1.54, "PBEsol+SOC": 1.52}, {"member": "Mo(110)", "note": "4:4:4 cells of Mo:Nb:Mo, with their closest rows 0° apart and strains of up to 3.1%.", "r²SCAN": 0.926, "PBEsol": 0.91, "LAK": 0.951}, {"member": "Rh(111)", "note": "11:9:11 cells of Rh:Nb:Rh, with their closest rows 5° apart and strains of up to 0.4%.", "r²SCAN": 1.42, "PBEsol": 1.36, "LAK": 1.5}, {"member": "Ru(0001)", "note": "11:9:11 cells of Ru:Nb:Ru, with their closest rows 5° apart and strains of up to 0.2%.", "r²SCAN": 1.33, "PBEsol": 1.31, "LAK": 1.36}], "agreement": {"margin": 0.02, "all methods": {"on_each_member's_sign": {"agree": 5, "disagree": 0}, "on_each_pair's_order": {"agree": 10, "disagree": 0}}, "PBEsol against r²SCAN": {"on_each_member's_sign": {"agree": 5, "disagree": 0}, "on_each_pair's_order": {"agree": 10, "disagree": 0}, "mean_difference": -0.0472, "mean_absolute_difference_as_percent_of_the_mean_size": 3.8, "mean_absolute_difference_in_changes_between_members_as_percent_of_their_mean_size": 10.8}, "LAK against r²SCAN": {"on_each_member's_sign": {"agree": 5, "disagree": 0}, "on_each_pair's_order": {"agree": 10, "disagree": 0}, "mean_difference": 0.057, "mean_absolute_difference_as_percent_of_the_mean_size": 4.6, "mean_absolute_difference_in_changes_between_members_as_percent_of_their_mean_size": 12.3}}}, {"quantity": "the work of adhesion (the least, where several interfaces were parted), in J/m²", "methods_and_checks": ["Plane-wave DFT, at 0 K, with the other methods as single points. Works of adhesion missed our lab check, on 12 similar pairs, nearly all with Cu. Clean cells at 0 K differed from the measurements, most of which were made hot, by 99% of their size on average (10 too high)."], "members": [{"member": "Cu(111)", "note": "14:10:14 cells of Cu:Nb:Cu, with their closest rows 9° apart and strains of up to 2.1%.", "r²SCAN": 3.23, "PBEsol": 3.39, "RPBE": 2.53}, {"member": "Ir(111)", "note": "6:5:6 cells of Ir:Nb:Ir, with their closest rows 19° apart and strains of up to 0.8%.", "r²SCAN": 5.32, "PBEsol": 5.43, "RPBE": 4.52}, {"member": "Mo(110)", "note": "4:4:4 cells of Mo:Nb:Mo, with their closest rows 0° apart and strains of up to 3.1%.", "r²SCAN": 5.53, "PBEsol": 5.74, "RPBE": 4.85}, {"member": "Rh(111)", "note": "11:9:11 cells of Rh:Nb:Rh, with their closest rows 5° apart and strains of up to 0.4%.", "r²SCAN": 5.14, "PBEsol": 5.33, "RPBE": 4.39}, {"member": "Ru(0001)", "note": "11:9:11 cells of Ru:Nb:Ru, with their closest rows 5° apart and strains of up to 0.2%.", "r²SCAN": 4.89, "PBEsol": 5.08, "RPBE": 4.17}], "agreement": {"margin": 0.05, "all methods": {"on_each_member's_sign": {"agree": 5, "disagree": 0}, "on_each_pair's_order": {"agree": 10, "disagree": 0}}, "PBEsol against r²SCAN": {"on_each_member's_sign": {"agree": 5, "disagree": 0}, "on_each_pair's_order": {"agree": 10, "disagree": 0}, "mean_difference": 0.172, "mean_absolute_difference_as_percent_of_the_mean_size": 3.6, "mean_absolute_difference_in_changes_between_members_as_percent_of_their_mean_size": 4.6}, "RPBE against r²SCAN": {"on_each_member's_sign": {"agree": 5, "disagree": 0}, "on_each_pair's_order": {"agree": 10, "disagree": 0}, "mean_difference": -0.73, "mean_absolute_difference_as_percent_of_the_mean_size": 15.1, "mean_absolute_difference_in_changes_between_members_as_percent_of_their_mean_size": 5.8}}}]}